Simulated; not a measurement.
{"formula": "ThSb2", "space_group": "P4/nmm", "property": "electric field gradients and quadrupole couplings", "method": {"name": "r²SCAN+rVV10", "program": "dft", "known_error": "In our tests on 74 crystals, 83 quadrupole couplings of various elements lay typically 10% from the measured ones, and within 25% four times in five, though small ones can be far off."}, "notes": ["The gradients are for atoms at rest. Vzz is the tensor's principal value of largest size. A coupling is the size of eQVzz/h, for the isotope's tabulated quadrupole moment Q (Stone, IAEA, INDC(NDS)-0833, 2021). A site's number counts its element's sites in the structure's order.", "Spin–orbit coupling is left out, which can move the gradients at and beside Th and Sb. In our tests it moved some heavy elements' by next to nothing, and Bi's in Bi₂Se₃ by over half.", "We haven't compared a gradient at Th with measurement, so the known error doesn't cover it."], "caution": "Some of these results are doubtful; see the notes after them.", "values": {"sites": {"Th": {"Vzz_1e21_V_per_m2": 8.19, "asymmetry": 0.0, "isotope": "229Th", "quadrupole_coupling_size_MHz": 616, "highest_NQR_line_MHz": 185}, "Sb1": {"Vzz_1e21_V_per_m2": -34.3, "asymmetry": 0.0, "Vzz_axis": "along c", "isotope": "121Sb", "quadrupole_coupling_size_MHz": 450, "highest_NQR_line_MHz": 135}, "Sb2": {"Vzz_1e21_V_per_m2": 10.2, "asymmetry": 0.0, "Vzz_axis": "along c (towards a neighbouring Th)", "isotope": "121Sb", "quadrupole_coupling_size_MHz": 133, "highest_NQR_line_MHz": 40.0}}}, "structure": {"origin_choice": 2, "cell": {"a": 4.388, "c": 9.179}, "sites": [["Th", "2c", 0.25, 0.25, 0.2773], ["Sb", "2a", 0.75, 0.25, 0], ["Sb", "2c", 0.25, 0.25, 0.6331]], "relaxed_in": "r²SCAN+rVV10", "starting_structure": "a measured one from the Crystallography Open Database"}, "ground_state": {"method": "r²SCAN+rVV10", "program": "dft", "energy_above_hull_meV_per_atom": 0, "magnetic_order": "none"}, "notes_on_the_results": {"notes": ["By Löwdin's projections, Sb1's p orbital along the axis of Vzz holds 1.31 electrons, and the two across it 1.01 each on average; Sb2's p orbital along the axis of Vzz holds 1.18 electrons, and the two across it 1.24 each on average. These counts move charge from anions to cations, so they compare only between sites with like neighbours, and to about 0.03 electron. In our tests such counts followed large changes of a gradient, but not always those of about 10%.", "At Th, a coarser mesh of k-points may change the gradient by up to a quarter, or by 0.04 × 10²¹ V/m² where it is small."]}, "run_times": {"this_property": ["r²SCAN+rVV10 single point with electric field gradients (6 atoms, 2,250 k-points): 13 s on 16 vCPUs (AMD EPYC).", "r²SCAN+rVV10 single point with electric field gradients (6 atoms, 1,000 k-points): 15 s on 4 vCPUs (AMD EPYC).", "r²SCAN+rVV10 single point (6 atoms, 486 k-points): 17 s on 4 vCPUs (AMD EPYC).", "Together these used 5.6 vCPU-minutes."]}}